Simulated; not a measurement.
{"formula": "Ta2MoB6", "space_group": "P6/mmm", "property": "a calculation that gave no result", "of": {"calculation": "the spins' linear response", "settings": {"transition": "Néel", "functional": "r2SCAN"}}, "method": {"name": "the spins' linear response, for the crystal as relaxed in r²SCAN", "program": "dft"}, "caution": "The crystal's structure or ground state is in some doubt; see the notes after the results.", "structure": {"cell": {"a": 5.296, "c": 3.339}, "sites": [["Ta", "2c", "1/3", "2/3", 0], ["Mo", "1a", 0, 0, 0], ["B", "6k", 0.3324, 0, 0.5]], "relaxed_in": "r²SCAN", "starting_structure": "a calculated one from the Alexandria database"}, "ground_state": {"method": "r²SCAN", "program": "dft", "energy_above_hull_meV_per_atom": 107, "magnetic_order": "antiferromagnetic", "kind_of_order_is_decided_in_this_method": false}, "notes_on_the_results": {"notes": ["The calculation in r²SCAN gave no ordering temperature. In this calculation the moments die, so there is nothing to couple.", "The remaining notes are on the crystal's structure and ground state.", "The magnetic order is undecided, since the lowest states are too close to rank with confidence. DFT often gives a metal weak moments that the real one lacks, so this one's may not be real."]}, "run_times": {"this_calculation": ["r²SCAN single point (18 atoms, 120 k-points, spin-polarised, light settings): 14 s on 4 vCPUs (AMD EPYC)."]}}